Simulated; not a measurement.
{"material": "ZrNi₂Ga on Ga₂AsP(110)", "family": "metallic compounds on III–V and II–VI semiconductors", "design": {"semiconductor": "Ga2AsP", "face": "(110)", "contact": "ZrNi2Ga"}, "name": "ZrNi₂Ga on Ga₂AsP(110)", "semiconductor": "Ga2AsP", "semiconductor_face": "(110)", "contact": "ZrNi2Ga", "contact_structure": "relaxed from COD 1522464", "contact_space_group": "Fm-3m", "spin": "none, so any magnetic order is left out", "terminating_element": null, "segregated_element": null, "method": "Periodic cells of alternating semiconductor and contact, each with two interfaces and its own orientation of the contact, which takes the strain. The learned potential PET-MAD chose each cell's endings and arrangement. Our DFT code then relaxed all but the semiconductor's middle in r²SCAN (PAW, 480 eV). A barrier joins r²SCAN's Fermi level to the bulk's HSE06 band edges through the electrostatic potential in that middle, with spin–orbit coupling in the valence edge. It and the interface energy are means of the cell's two interfaces. The interface energy is against the bulk semiconductor and the strained contact, whose strain energy is the learned potential's, at the chemical potentials given, which are in the middle of any range that is left free, and against the pure element for any added atoms. That with no reservoir has each cell at the potentials that favour it least, of those that the two crystals allow with the difference between the two mixed elements held as given. A relaxation has settled once its forces are under 0.12 eV/Å and the next step promises under 0.03 eV, or once they are under 0.35 eV/Å and two steps have gained under 0.03 eV.", "check_against_measurements": {"summary": "This method failed its comparison with measurements on such contacts. Against 47 published barriers of cleanly laid contacts on III–V crystals, nearly all pure metals and two on an antimony-covered face, it was 0.30 eV off (root mean square), and 0.19 eV too low on average. The difference between two contacts on one crystal was 0.22 eV off, which is worse than the 0.17 eV of predicting none, though the difference between two semiconductors under one metal did beat that. These compounds, the ordered alloys and interface energies are unchecked. So these values are this method's, and aren't known to be a real contact's.", "properties": {}}, "notes": ["arsenic's chemical potential is against its layers as r²SCAN relaxed them, which lie much further apart than in grey arsenic", "every interface is clean and at 0 K; the search lets the outer 3 to 4 Å of each crystal mix, which for a reactive metal can take up most or all of the contact, as that may be only 11 Å thick", "the search is short and can miss the lowest arrangement, and the barriers have no image lowering or band bending", "the k-mesh is shifted to leave out the zone's centre, so states at a band's very edge aren't sampled; a negative barrier means that the Fermi level lies in the band, and its size is rough", "VASP supplied the band edges' small steps from the k-mesh to the true extrema, and the spin–orbit shift", "the two mixed elements' chemical potentials differ as the energies of formation of GaAs and GaP do, or as nearly as the contact allows", "Ga₂AsP is an ordered crystal, which stands for the alloy with equal parts"], "caution": "Some of these results are doubtful; see the notes after them.", "electron_barrier_eV": 0.98, "hole_barrier_eV": 0.83, "hse06_band_gap_eV": 1.81, "interface_energy_J_per_m2": 0.62, "interface_energy_with_no_reservoir_J_per_m2": 1.04, "values_are": "means over the cells", "cells_without_a_result": 0, "barrier_standard_error_eV": 0.08, "barrier_standard_error_is": "from the 0.14 eV by which such a contact's cells usually scatter", "chemical_potentials_against_the_elements_eV": {"Ga": -0.44, "As": -0.44, "P": -0.59, "Zr": -0.86, "Ni": -0.43}, "cells": [{"contact_face": "(100)", "contact_strains_percent": [2.5, -3.3], "area_angstrom2": 109.3, "formula": "As35Ga99Ni49P36Zr30", "electron_barrier_eV": 1.02, "hole_barrier_eV": 0.78, "interface_energy_J_per_m2": 0.68, "rough_electron_barriers_at_the_semiconductors_upper_and_lower_faces_from_the_field_in_its_middle_eV": [0.93, 1.12], "k_mesh": [4, 2, 1], "largest_force_eV_per_angstrom": 0.078, "relaxation_settled": true, "thickest_mixed_layer_angstrom": 0.4, "contact_atoms": 109, "contact_atoms_over_3.6_angstrom_from_the_semiconductors": 82, "structure_from_the_learned_potential": {"lattice_angstrom": [[-7.861, 5.561, 0.0], [-3.93, -11.122, 0.0], [3.701, -0.616, 42.333]], "species": ["Ga", "Ga", "Ga", "Ga", "Ga", "Ga", "Zr", "Zr", "Zr", "Zr", "Zr", "Zr", "Ni", "Ni", "Ni", "Ni", "Ni", "Ni", "Ni", "Ni", "Ni", "Ni", "Ni", "Ni", "Ga", "Zr", "Ga", "Ga", "Zr", "Ga", "Ga", "Ga", "Zr", "Zr", "P", "Zr", "Zr", "Ga", "P", "P", "P", "Ga", "P", "Ga", "P", "Ga", "As", "As", "Ga", "Ga", "As", "Ga", "Ga", "Ga", "As", "As", "P", "P", "P", "P", "Ga", "Ga", "P", "Ga", "Ga", "Ga", "Ga", "Ga", "Ga", "Ga", "Ga", "As", "As", "As", "As", "As", "Ga", "P", "Ga", "P", "Ga", "P", "Ga", "P", "Ga", "P", "As", "Ga", "As", "Ga", "As", "Ga", "As", "Ga", "As", "Ga", "Ga", "P", "Ga", "P", "Ga", "P", "Ga", "P", "Ga", "P", "As", "Ga", "As", "Ga", "As", "Ga", "As", "Ga", "As", "Ga", "Ga", "P", "Ga", "P", "Ga", "P", "Ga", "P", "Ga", "P", "As", "Ga", "As", "Ga", "As", "Ga", "As", "Ga", "As", "Ga", "Ga", "P", "Ga", "P", "Ga", "P", "Ga", "P", "Ga", "P", "As", "As", "As", "As", "As", "Ga", "Ga", "Ga", "Ga", "Ga", "Ga", "P", "Ga", "Ga", "P", "Ga", "Ga", "P", "P", "P", "As", "Ga", "Ga", "As", "As", "Ga", "Ga", "Ga", "As", "As", "Ni", "Zr", "Zr", "Zr", "Zr", "Zr", "Ga", "Ga", "Ga", "Ga", "Ga", "Ga", "Zr", "Ni", "Ni", "Ni", "Ni", "Ni", "Ni", "Ni", "Ni", "Ni", "Ni", "Ni", "Ni", "Zr", "Zr", "Zr", "Zr", "Zr", "Ga", "Ga", "Ga", "Zr", "Ga", "Ga", "Ga", "Ni", "Ni", "Ni", "Ni", "Ni", "Ni", "Ni", "Ni", "Ni", "Ni", "Ni", "Ni", "Zr", "Zr", "Zr", "Zr", "Zr", "Zr", "Ga", "Ga", "Ga", "Ga", "Ga", "Ga", "Ni", "Ni", "Ni", "Ni", "Ni", "Ni", "Ni", "Ni", "Ni", "Ni", "Ni", "Ni"], "cartesian_positions_angstrom": [[-9.232, 1.115, -19.071], [-5.387, -6.245, -19.031], [-5.63, 3.09, -19.117], [-3.467, -0.641, -19.086], [-7.301, -2.564, -18.876], [-11.454, -4.352, -18.962], [-8.228, -5.419, -19.138], [-10.381, -1.479, -19.059], [-0.774, -1.687, -18.979], [-6.234, 0.296, -18.864], [-6.666, -8.882, -18.924], [-4.148, -3.465, -18.652], [-9.368, -3.469, -17.681], [-8.296, -0.836, -17.556], [-10.44, -6.182, -17.604], [-7.431, 2.121, -17.487], [-1.525, 0.315, -17.53], [-4.442, -8.105, -17.457], [-6.413, -4.248, -17.369], [-5.498, -1.607, -17.199], [-4.124, -5.574, -16.989], [-4.117, 0.582, -17.022], [-6.508, -6.71, -16.982], [-2.962, -1.702, -16.819], [-8.496, -5.338, -16.355], [-1.718, -4.49, -16.196], [-10.32, -1.668, -16.206], [-8.291, 3.986, -16.165], [-5.273, 2.883, -16.152], [-6.3, -9.019, -16.096], [-6.603, 0.231, -16.034], [-4.593, -3.369, -15.843], [-11.3, -4.346, -15.776], [-7.577, -2.541, -15.585], [-7.268, -6.992, -14.963], [-4.7, -6.131, -14.648], [-3.817, 0.001, -14.562], [-2.363, -2.318, -14.576], [-9.453, -3.812, -13.963], [-5.799, 1.588, -13.82], [-1.705, 1.469, -13.83], [-0.584, -0.594, -13.848], [-5.855, -3.893, -13.762], [-7.77, 0.142, -13.748], [-2.126, -4.452, -13.566], [-7.776, -5.321, -13.388], [-3.934, -6.875, -12.025], [-3.882, -1.266, -11.982], [-9.821, -2.752, -11.851], [-5.869, 2.746, -11.76], [-7.811, -1.341, -11.804], [-5.794, -8.382, -11.74], [-5.787, -2.718, -11.722], [-2.063, -2.896, -11.657], [-7.906, 4.065, -11.713], [-7.814, -6.967, -11.617], [-9.824, -4.138, -9.878], [-5.871, -4.151, -9.825], [-1.96, 1.376, -9.819], [-5.872, 1.392, -9.813], [-3.952, -5.567, -9.923], [-3.92, 0.027, -9.895], [-1.998, -4.235, -9.747], [-7.851, 5.623, -9.825], [-7.844, 0.072, -9.824], [-7.853, -5.469, -9.728], [-9.829, -2.822, -7.886], [-5.892, -8.392, -7.854], [-5.884, 2.74, -7.849], [-5.871, -2.825, -7.854], [-1.974, -2.833, -7.837], [-3.938, -6.959, -7.909], [-3.92, -1.379, -7.889], [-7.848, -1.402, -7.879], [-7.857, 4.166, -7.869], [-7.852, -6.94, -7.808], [-7.859, -5.497, -5.867], [-5.898, 1.383, -5.896], [-7.86, 0.034, -5.904], [-9.828, -4.163, -5.909], [-3.93, -5.529, -5.917], [-1.963, 1.383, -5.896], [-3.93, 0.044, -5.905], [-5.886, -4.17, -5.895], [-3.925, -11.08, -5.899], [-1.965, -4.181, -5.887], [-7.861, -6.951, -3.931], [-5.896, 2.732, -3.931], [-7.861, -1.39, -3.931], [-9.826, -2.83, -3.931], [-3.93, -6.951, -3.931], [-5.896, -8.391, -3.931], [-3.93, -1.39, -3.931], [-5.896, -2.83, -3.931], [-7.861, 4.171, -3.931], [-1.965, -2.83, -3.931], [-7.861, -5.512, -1.965], [-5.896, 1.39, -1.965], [-7.861, 0.049, -1.965], [-9.826, -4.171, -1.965], [-3.93, -5.512, -1.965], [-1.965, 1.39, -1.965], [-3.93, 0.049, -1.965], [-5.896, -4.171, -1.965], [-3.93, -11.073, -1.965], [-1.965, -4.171, -1.965], [-7.861, -6.951, 0.0], [-5.896, 2.732, 0.0], [-7.861, -1.39, 0.0], [-9.826, -2.83, 0.0], [-3.93, -6.951, 0.0], [-5.896, -8.391, 0.0], [-3.93, -1.39, 0.0], [-5.896, -2.83, 0.0], [-7.861, 4.171, 0.0], [-1.965, -2.83, 0.0], [-7.861, -5.512, 1.965], [-5.896, 1.39, 1.965], [-7.861, 0.049, 1.965], [-9.826, -4.171, 1.965], [-3.93, -5.512, 1.965], [-1.965, 1.39, 1.965], [-3.93, 0.049, 1.965], [-5.896, -4.171, 1.965], [-3.93, -11.073, 1.965], [-1.965, -4.171, 1.965], [-7.861, -6.951, 3.931], [-5.896, 2.732, 3.931], [-7.861, -1.39, 3.931], [-9.826, -2.83, 3.931], [-3.93, -6.951, 3.931], [-5.896, -8.391, 3.931], [-3.93, -1.39, 3.931], [-5.896, -2.83, 3.931], [-7.861, 4.171, 3.931], [-1.965, -2.83, 3.931], [-7.879, -5.513, 5.902], [-5.888, 1.366, 5.895], [-7.868, 0.039, 5.898], [-9.837, -4.16, 5.913], [-3.931, -5.536, 5.924], [-1.963, 1.376, 5.858], [-3.931, 0.03, 5.899], [-5.902, -4.188, 5.902], [-3.923, -11.082, 5.876], [-1.976, -4.185, 5.896], [-7.843, 4.095, 7.788], [-7.874, -6.946, 7.89], [-7.866, -1.385, 7.883], [-3.954, -1.418, 7.877], [-3.94, -6.929, 7.956], [-5.904, -8.348, 7.751], [-9.83, -2.806, 7.873], [-1.982, -2.846, 7.855], [-5.925, -2.846, 7.857], [-5.87, 2.69, 7.858], [-7.858, 5.588, 9.649], [-1.948, 1.341, 9.602], [-7.91, 0.052, 9.844], [-3.92, 0.026, 9.827], [-9.821, -4.217, 9.825], [-7.816, -5.558, 9.9], [-3.956, -5.462, 9.944], [-1.985, -4.147, 9.85], [-5.926, -4.132, 9.875], [-5.909, 1.373, 9.883], [-7.944, 4.323, 11.71], [-5.615, -8.766, 11.644], [-5.937, 2.802, 11.794], [-7.649, -7.102, 11.903], [-7.902, -1.232, 11.912], [-6.064, -2.877, 11.9], [-10.049, -3.134, 11.899], [-1.86, -2.944, 11.906], [-3.969, -1.325, 11.939], [-3.991, -6.798, 12.031], [-0.896, 0.55, 13.115], [-5.958, 0.202, 13.612], [-7.585, -5.152, 13.916], [-9.749, -1.365, 14.028], [-3.974, -3.27, 13.994], [-7.736, 4.032, 14.398], [-10.714, -4.124, 14.251], [-2.849, -0.422, 14.228], [-9.041, 1.413, 14.277], [-4.977, 3.138, 14.186], [-4.777, -6.068, 14.495], [-6.8, -2.454, 14.464], [-6.031, -8.686, 14.338], [-4.345, 1.111, 15.372], [-9.41, -5.836, 15.39], [-7.787, -0.544, 15.666], [-4.869, -1.423, 15.657], [-6.797, 1.748, 15.374], [-3.725, -7.868, 15.822], [-2.216, -2.338, 15.668], [-8.78, -3.191, 15.686], [-2.952, -5.095, 15.795], [-6.901, -6.719, 15.783], [-5.775, -4.213, 15.822], [-0.883, 0.58, 15.717], [-5.075, 3.182, 16.978], [-2.941, -0.354, 17.16], [-10.681, -4.274, 17.218], [-8.701, 1.465, 17.162], [-4.9, -6.063, 17.426], [-3.881, -3.224, 17.229], [-9.743, -1.347, 17.244], [-7.9, 4.2, 17.297], [-6.807, -2.31, 17.367], [-7.826, -5.004, 17.226], [-5.861, 0.386, 17.308], [-5.822, -8.765, 17.221], [-4.692, -1.45, 18.807], [-2.793, -4.954, 18.644], [-8.88, -3.117, 18.792], [-7.209, -7.074, 18.456], [-0.985, 0.534, 18.752], [-6.718, 2.279, 18.857], [-3.732, -7.993, 18.765], [-9.662, -6.124, 18.776], [-3.984, 1.469, 18.726], [-2.004, -2.245, 18.729], [-7.891, -0.415, 18.838], [-5.576, -4.0, 18.909], [-7.69, -5.096, 20.182], [-5.933, -8.636, 20.134], [-7.748, 4.243, 20.248], [-5.739, 0.395, 20.34], [-3.735, -3.27, 20.485], [-9.852, -1.25, 20.382], [-2.791, -0.417, 20.284], [-8.74, 1.496, 20.22], [-6.814, -2.286, 20.321], [-4.827, -5.962, 20.313], [-10.622, -4.16, 20.279], [-4.852, 3.269, 20.35], [-5.908, -4.167, 21.857], [-3.999, -7.995, 21.567], [-9.641, -5.819, 21.84], [-3.712, 1.414, 21.793], [-1.688, -2.281, 21.921], [-7.828, -0.33, 21.706], [-0.864, 0.639, 21.664], [-6.848, 2.311, 21.692], [-4.389, -1.279, 22.003], [-2.319, -4.798, 22.152], [-8.676, -3.216, 21.828], [-6.869, -6.826, 21.945]]}, "structure_relaxed_in_r2scan": {"lattice_angstrom": [[-7.861, 5.561, 0.0], [-3.93, -11.122, 0.0], [3.679, -0.683, 42.313]], "species": ["Ga", "Ga", "Ga", "Ga", "Ga", "Ga", "Zr", "Zr", "Zr", "Zr", "Zr", "Zr", "Ni", "Ni", "Ni", "Ni", "Ni", "Ni", "Ni", "Ni", "Ni", "Ni", "Ni", "Ni", "Ga", "Zr", "Ga", "Ga", "Zr", "Ga", "Ga", "Ga", "Zr", "Zr", "P", "Zr", "Zr", "Ga", "P", "P", "P", "Ga", "P", "Ga", "P", "Ga", "As", "As", "Ga", "Ga", "As", "Ga", "Ga", "Ga", "As", "As", "P", "P", "P", "P", "Ga", "Ga", "P", "Ga", "Ga", "Ga", "Ga", "Ga", "Ga", "Ga", "Ga", "As", "As", "As", "As", "As", "Ga", "P", "Ga", "P", "Ga", "P", "Ga", "P", "Ga", "P", "As", "Ga", "As", "Ga", "As", "Ga", "As", "Ga", "As", "Ga", "Ga", "P", "Ga", "P", "Ga", "P", "Ga", "P", "Ga", "P", "As", "Ga", "As", "Ga", "As", "Ga", "As", "Ga", "As", "Ga", "Ga", "P", "Ga", "P", "Ga", "P", "Ga", "P", "Ga", "P", "As", "Ga", "As", "Ga", "As", "Ga", "As", "Ga", "As", "Ga", "Ga", "P", "Ga", "P", "Ga", "P", "Ga", "P", "Ga", "P", "As", "As", "As", "As", "As", "Ga", "Ga", "Ga", "Ga", "Ga", "Ga", "P", "Ga", "Ga", "P", "Ga", "Ga", "P", "P", "P", "As", "Ga", "Ga", "As", "As", "Ga", "Ga", "Ga", "As", "As", "Ni", "Zr", "Zr", "Zr", "Zr", "Zr", "Ga", "Ga", "Ga", "Ga", "Ga", "Ga", "Zr", "Ni", "Ni", "Ni", "Ni", "Ni", "Ni", "Ni", "Ni", "Ni", "Ni", "Ni", "Ni", "Zr", "Zr", "Zr", "Zr", "Zr", "Ga", "Ga", "Ga", "Zr", "Ga", "Ga", "Ga", "Ni", "Ni", "Ni", "Ni", "Ni", "Ni", "Ni", "Ni", "Ni", "Ni", "Ni", "Ni", "Zr", "Zr", "Zr", "Zr", "Zr", "Zr", "Ga", "Ga", "Ga", "Ga", "Ga", "Ga", "Ni", "Ni", "Ni", "Ni", "Ni", "Ni", "Ni", "Ni", "Ni", "Ni", "Ni", "Ni"], "cartesian_positions_angstrom": [[-9.283, 1.128, -19.086], [-5.416, -6.209, -19.031], [-5.632, 3.07, -19.086], [-3.485, -0.63, -19.035], [-7.352, -2.558, -18.971], [-11.418, -4.342, -18.997], [-8.229, -5.423, -19.127], [-10.411, -1.488, -19.059], [-0.759, -1.671, -19.0], [-6.291, 0.286, -18.905], [-6.683, -8.862, -18.897], [-4.184, -3.465, -18.641], [-9.341, -3.466, -17.692], [-8.326, -0.85, -17.617], [-10.441, -6.166, -17.626], [-7.512, 2.085, -17.456], [-1.504, 0.341, -17.571], [-4.498, -8.091, -17.506], [-6.494, -4.217, -17.381], [-5.564, -1.622, -17.288], [-4.156, -5.563, -16.979], [-4.168, 0.623, -16.983], [-6.527, -6.693, -16.98], [-3.033, -1.678, -16.767], [-8.52, -5.369, -16.367], [-1.731, -4.514, -16.206], [-10.37, -1.656, -16.226], [-8.332, 4.019, -16.209], [-5.347, 2.857, -16.11], [-6.316, -9.027, -16.092], [-6.633, 0.184, -16.094], [-4.65, -3.351, -15.868], [-11.294, -4.311, -15.811], [-7.693, -2.525, -15.6], [-7.3, -6.999, -14.963], [-4.728, -6.081, -14.628], [-3.804, 0.03, -14.521], [-2.368, -2.302, -14.574], [-9.446, -3.911, -13.944], [-5.823, 1.577, -13.764], [-1.656, 1.46, -13.859], [-0.521, -0.615, -13.87], [-5.872, -3.812, -13.807], [-7.759, 0.138, -13.781], [-2.117, -4.428, -13.574], [-7.72, -5.327, -13.357], [-3.92, -6.894, -12.032], [-3.858, -1.259, -11.948], [-9.795, -2.778, -11.866], [-5.837, 2.753, -11.733], [-7.812, -1.333, -11.81], [-5.777, -8.411, -11.74], [-5.785, -2.694, -11.716], [-2.033, -2.892, -11.647], [-7.875, 4.076, -11.713], [-7.77, -6.983, -11.599], [-9.814, -4.147, -9.874], [-5.861, -4.153, -9.832], [-1.949, 1.365, -9.802], [-5.868, 1.393, -9.788], [-3.942, -5.574, -9.926], [-3.917, 0.032, -9.876], [-1.987, -4.238, -9.736], [-7.84, 5.619, -9.824], [-7.834, 0.066, -9.822], [-7.836, -5.469, -9.725], [-9.823, -2.824, -7.887], [-5.888, -8.392, -7.851], [-5.878, 2.741, -7.837], [-5.862, -2.83, -7.854], [-1.966, -2.833, -7.826], [-3.935, -6.959, -7.905], [-3.914, -1.381, -7.876], [-7.841, -1.404, -7.873], [-7.849, 4.165, -7.862], [-7.848, -6.942, -7.802], [-7.854, -5.496, -5.869], [-5.884, 1.384, -5.888], [-7.847, 0.037, -5.905], [-9.822, -4.163, -5.907], [-3.923, -5.524, -5.918], [-1.955, 1.387, -5.892], [-3.919, 0.046, -5.902], [-5.883, -4.171, -5.892], [-3.921, -11.078, -5.898], [-1.953, -4.184, -5.881], [-7.861, -6.951, -3.931], [-5.896, 2.732, -3.931], [-7.861, -1.39, -3.931], [-9.826, -2.83, -3.931], [-3.93, -6.951, -3.931], [-5.896, -8.391, -3.931], [-3.93, -1.39, -3.931], [-5.896, -2.83, -3.931], [-7.861, 4.171, -3.931], [-1.965, -2.83, -3.931], [-7.861, -5.512, -1.965], [-5.896, 1.39, -1.965], [-7.861, 0.049, -1.965], [-9.826, -4.171, -1.965], [-3.93, -5.512, -1.965], [-1.965, 1.39, -1.965], [-3.93, 0.049, -1.965], [-5.896, -4.171, -1.965], [-3.93, -11.073, -1.965], [-1.965, -4.171, -1.965], [-7.861, -6.951, 0.0], [-5.896, 2.732, 0.0], [-7.861, -1.39, 0.0], [-9.826, -2.83, 0.0], [-3.93, -6.951, 0.0], [-5.896, -8.391, 0.0], [-3.93, -1.39, 0.0], [-5.896, -2.83, 0.0], [-7.861, 4.171, 0.0], [-1.965, -2.83, 0.0], [-7.861, -5.512, 1.965], [-5.896, 1.39, 1.965], [-7.861, 0.049, 1.965], [-9.826, -4.171, 1.965], [-3.93, -5.512, 1.965], [-1.965, 1.39, 1.965], [-3.93, 0.049, 1.965], [-5.896, -4.171, 1.965], [-3.93, -11.073, 1.965], [-1.965, -4.171, 1.965], [-7.861, -6.951, 3.931], [-5.896, 2.732, 3.931], [-7.861, -1.39, 3.931], [-9.826, -2.83, 3.931], [-3.93, -6.951, 3.931], [-5.896, -8.391, 3.931], [-3.93, -1.39, 3.931], [-5.896, -2.83, 3.931], [-7.861, 4.171, 3.931], [-1.965, -2.83, 3.931], [-7.877, -5.496, 5.898], [-5.893, 1.386, 5.898], [-7.868, 0.052, 5.902], [-9.834, -4.143, 5.916], [-3.931, -5.516, 5.92], [-1.968, 1.397, 5.867], [-3.934, 0.048, 5.896], [-5.904, -4.168, 5.904], [-3.924, -11.06, 5.87], [-1.973, -4.163, 5.907], [-7.845, 4.118, 7.777], [-7.88, -6.925, 7.879], [-7.868, -1.359, 7.892], [-3.959, -1.382, 7.883], [-3.939, -6.905, 7.946], [-5.906, -8.329, 7.765], [-9.83, -2.791, 7.888], [-1.988, -2.82, 7.871], [-5.923, -2.822, 7.863], [-5.873, 2.703, 7.869], [-7.854, 5.618, 9.641], [-1.954, 1.356, 9.606], [-7.895, 0.081, 9.866], [-3.933, 0.048, 9.86], [-9.814, -4.195, 9.834], [-7.808, -5.544, 9.903], [-3.96, -5.444, 9.95], [-1.982, -4.131, 9.861], [-5.922, -4.114, 9.859], [-5.913, 1.414, 9.884], [-7.985, 4.374, 11.692], [-5.616, -8.776, 11.66], [-5.957, 2.808, 11.85], [-7.664, -7.09, 11.901], [-7.885, -1.216, 11.931], [-6.06, -2.884, 11.914], [-10.019, -3.091, 11.904], [-1.849, -2.943, 11.927], [-3.98, -1.319, 11.965], [-4.004, -6.79, 12.024], [-0.899, 0.562, 13.181], [-5.995, 0.272, 13.697], [-7.551, -5.13, 13.903], [-9.736, -1.348, 14.066], [-3.952, -3.245, 14.032], [-7.697, 4.061, 14.329], [-10.696, -4.138, 14.247], [-2.877, -0.405, 14.241], [-9.007, 1.444, 14.303], [-4.977, 3.146, 14.246], [-4.764, -6.058, 14.436], [-6.807, -2.435, 14.448], [-6.044, -8.68, 14.355], [-4.348, 1.148, 15.405], [-9.361, -5.844, 15.379], [-7.746, -0.524, 15.692], [-4.89, -1.391, 15.643], [-6.816, 1.86, 15.518], [-3.747, -7.904, 15.791], [-2.106, -2.267, 15.704], [-8.782, -3.205, 15.662], [-2.957, -5.085, 15.761], [-6.875, -6.687, 15.792], [-5.743, -4.2, 15.793], [-0.915, 0.524, 15.728], [-4.97, 3.227, 17.054], [-2.983, -0.352, 17.177], [-10.663, -4.295, 17.184], [-8.768, 1.402, 17.185], [-4.869, -6.05, 17.342], [-3.867, -3.214, 17.239], [-9.745, -1.397, 17.218], [-7.829, 4.138, 17.227], [-6.781, -2.324, 17.325], [-7.792, -5.013, 17.28], [-5.86, 0.4, 17.308], [-5.842, -8.764, 17.226], [-4.735, -1.461, 18.829], [-2.843, -5.063, 18.649], [-8.833, -3.202, 18.756], [-7.075, -7.03, 18.578], [-0.933, 0.462, 18.633], [-6.772, 2.285, 18.761], [-3.764, -7.997, 18.725], [-9.667, -6.064, 18.829], [-3.983, 1.488, 18.748], [-1.938, -2.212, 18.664], [-7.863, -0.458, 18.793], [-5.643, -4.078, 18.927], [-7.74, -5.085, 20.27], [-5.893, -8.769, 20.164], [-7.764, 4.207, 20.251], [-5.787, 0.423, 20.299], [-3.705, -3.285, 20.4], [-9.818, -1.316, 20.333], [-2.798, -0.463, 20.268], [-8.745, 1.452, 20.186], [-6.803, -2.298, 20.32], [-4.852, -6.038, 20.256], [-10.655, -4.182, 20.251], [-4.862, 3.256, 20.333], [-5.808, -4.199, 21.806], [-3.987, -8.011, 21.557], [-9.719, -5.87, 21.857], [-3.743, 1.363, 21.753], [-1.677, -2.371, 21.93], [-7.834, -0.361, 21.719], [-0.826, 0.549, 21.738], [-6.898, 2.291, 21.74], [-4.53, -1.33, 21.907], [-2.361, -4.861, 22.092], [-8.761, -3.235, 21.878], [-6.817, -6.907, 21.905]]}}, {"contact_face": "(111)", "contact_strains_percent": [5.9, 3.8], "area_angstrom2": 87.4, "formula": "As27Ga74Ni44P29Zr26", "electron_barrier_eV": 0.95, "hole_barrier_eV": 0.86, "interface_energy_J_per_m2": 0.42, "k_mesh": [4, 2, 1], "largest_force_eV_per_angstrom": 0.042, "relaxation_settled": true, "thickest_mixed_layer_angstrom": 2.1, "contact_atoms": 90, "contact_atoms_over_3.6_angstrom_from_the_semiconductors": 57, "structure_from_the_learned_potential": {"lattice_angstrom": [[-7.861, 0.0, 0.0], [-3.93, -11.122, 0.0], [-1.517, 1.548, 42.071]], "species": ["Ga", "Ga", "Ga", "Ga", "Ga", "Ni", "Ni", "Ni", "Ni", "Ni", "Zr", "Zr", "Zr", "Zr", "Zr", "Ni", "Ni", "Ni", "Ni", "P", "Ga", "Ga", "Ga", "Ga", "P", "P", "P", "Ni", "Zr", "As", "As", "As", "Ga", "Ga", "Ga", "As", "Ga", "P", "P", "P", "P", "Ga", "Ga", "Ga", "Ga", "Ga", "Ga", "Ga", "Ga", "As", "As", "As", "As", "Ga", "P", "Ga", "P", "Ga", "P", "Ga", "P", "As", "Ga", "As", "Ga", "As", "Ga", "As", "Ga", "Ga", "P", "Ga", "P", "Ga", "P", "Ga", "P", "As", "Ga", "As", "Ga", "As", "Ga", "As", "Ga", "Ga", "P", "Ga", "P", "Ga", "P", "Ga", "P", "As", "Ga", "As", "Ga", "As", "Ga", "As", "Ga", "Ga", "P", "Ga", "P", "Ga", "P", "Ga", "P", "As", "As", "As", "As", "Ga", "Ga", "Ga", "Ga", "Ga", "Ga", "P", "P", "Ga", "Ga", "P", "P", "Ga", "Ni", "As", "As", "Ga", "Zr", "Zr", "Zr", "Zr", "Zr", "As", "P", "Ni", "Ni", "Ni", "Ga", "Ga", "Ga", "Ga", "Ga", "Ni", "Ni", "Ni", "Ni", "Ni", "Zr", "Zr", "Zr", "Zr", "Zr", "Ni", "Ni", "Ni", "Ni", "Ni", "Ga", "Ga", "Ga", "Ga", "Ga", "Ni", "Ni", "Ni", "Ni", "Ni", "Zr", "Zr", "Zr", "Zr", "Zr", "Ni", "Ni", "Ni", "Ni", "Ni", "Ga", "Ga", "Ga", "Ga", "Ga", "Ni", "Ni", "Ni", "Ni", "Ni", "Zr", "Zr", "Zr", "Zr", "Zr", "Ni", "Ni", "Ni", "Ni", "Ni"], "cartesian_positions_angstrom": [[-9.925, -8.846, -17.884], [-6.109, -2.203, -17.736], [-2.034, -4.531, -17.568], [-2.08, -0.133, -17.696], [-6.178, -6.735, -17.709], [-8.64, -6.68, -16.96], [-5.312, -8.984, -16.971], [-8.435, -1.99, -16.942], [-4.351, -0.718, -16.638], [-4.386, -5.389, -16.579], [-7.821, -9.248, -16.065], [-11.1, -10.85, -16.119], [-7.296, -4.395, -15.908], [-3.281, -7.596, -15.713], [-3.366, -2.87, -15.572], [-6.087, -2.001, -15.324], [-2.246, -5.232, -15.241], [-6.175, -7.004, -15.322], [-2.106, -0.065, -15.28], [-5.454, -9.066, -14.753], [-8.474, -6.85, -14.567], [-8.424, -1.74, -14.522], [-4.418, -0.435, -14.243], [-4.511, -5.577, -14.133], [-9.618, -9.365, -14.066], [-5.678, -3.559, -13.832], [-9.158, -3.94, -13.748], [-7.192, -5.206, -13.469], [-3.992, -10.145, -13.066], [-3.942, -6.918, -11.982], [-3.919, -1.276, -11.89], [-7.68, -6.91, -11.915], [-5.86, -8.521, -11.779], [-9.718, -8.221, -11.797], [-1.997, -2.846, -11.748], [-7.898, -1.381, -11.738], [-5.864, -2.721, -11.646], [-9.814, -9.69, -9.885], [-1.992, -4.216, -9.83], [-5.889, -9.7, -9.712], [-5.876, -4.198, -9.82], [-3.905, 0.086, -9.864], [-3.94, -5.585, -9.874], [-7.854, -5.516, -9.869], [-7.872, 0.081, -9.754], [-1.969, -2.837, -7.875], [-9.82, -8.382, -7.868], [-5.868, -2.856, -7.853], [-5.906, -8.368, -7.776], [-3.929, -1.387, -7.909], [-7.866, -6.938, -7.878], [-3.929, -6.963, -7.871], [-7.838, -1.418, -7.852], [-7.866, -5.513, -5.897], [-9.822, -9.738, -5.912], [-3.922, -5.512, -5.898], [-5.897, -9.752, -5.866], [-7.863, -11.093, -5.907], [-5.892, -4.179, -5.89], [-3.924, -11.082, -5.891], [-1.964, -4.164, -5.902], [-7.861, -6.951, -3.931], [-9.826, -8.391, -3.931], [-3.93, -6.951, -3.931], [-5.896, -8.391, -3.931], [-3.93, -1.39, -3.931], [-5.896, -2.83, -3.931], [-7.861, -1.39, -3.931], [-1.965, -2.83, -3.931], [-7.861, -5.512, -1.965], [-9.826, -9.732, -1.965], [-3.93, -5.512, -1.965], [-5.896, -9.732, -1.965], [-7.861, -11.073, -1.965], [-5.896, -4.171, -1.965], [-3.93, -11.073, -1.965], [-1.965, -4.171, -1.965], [-7.861, -6.951, 0.0], [-9.826, -8.391, 0.0], [-3.93, -6.951, 0.0], [-5.896, -8.391, 0.0], [-3.93, -1.39, 0.0], [-5.896, -2.83, 0.0], [-7.861, -1.39, 0.0], [-1.965, -2.83, 0.0], [-7.861, -5.512, 1.965], [-9.826, -9.732, 1.965], [-3.93, -5.512, 1.965], [-5.896, -9.732, 1.965], [-7.861, -11.073, 1.965], [-5.896, -4.171, 1.965], [-3.93, -11.073, 1.965], [-1.965, -4.171, 1.965], [-7.861, -6.951, 3.931], [-9.826, -8.391, 3.931], [-3.93, -6.951, 3.931], [-5.896, -8.391, 3.931], [-3.93, -1.39, 3.931], [-5.896, -2.83, 3.931], [-7.861, -1.39, 3.931], [-1.965, -2.83, 3.931], [-7.848, -5.529, 5.88], [-9.829, -9.725, 5.881], [-3.96, -5.535, 5.909], [-5.884, -9.715, 5.947], [-7.858, -11.057, 5.883], [-5.903, -4.161, 5.938], [-3.927, -11.05, 5.868], [-1.98, -4.217, 5.864], [-7.856, -7.027, 7.803], [-7.888, -1.401, 7.798], [-3.941, -1.403, 7.834], [-3.908, -6.905, 7.942], [-1.971, -2.82, 7.752], [-9.86, -8.424, 7.867], [-5.855, -8.391, 7.96], [-5.925, -2.86, 7.964], [-7.809, -5.537, 9.679], [-3.897, 0.031, 9.768], [-9.999, -9.911, 9.733], [-1.835, -4.093, 9.761], [-0.217, -0.344, 9.946], [-3.93, -5.454, 9.94], [-5.951, -4.097, 10.021], [-5.901, -9.565, 10.12], [-8.626, -2.504, 11.234], [-3.828, -9.448, 11.17], [-8.156, -7.172, 11.464], [-3.908, -1.479, 11.699], [-3.077, -7.19, 11.64], [-9.001, -9.647, 12.14], [-5.84, -8.131, 12.538], [-2.627, -4.45, 12.498], [-5.94, -2.932, 12.615], [-1.706, -0.261, 12.773], [-5.302, -5.527, 13.032], [-3.6, -9.631, 13.308], [-9.215, -6.445, 13.324], [-8.552, -2.714, 13.555], [-4.622, -0.689, 13.792], [-7.079, -0.741, 14.338], [-7.52, -4.851, 14.291], [-7.375, -9.666, 14.445], [-3.36, -7.122, 14.37], [-3.215, -2.569, 14.588], [-9.845, -9.601, 14.904], [-5.978, -6.944, 15.085], [-1.997, -4.777, 15.128], [-5.902, -2.647, 15.29], [-2.145, -0.571, 15.336], [-4.586, -4.83, 15.792], [-8.431, -2.674, 16.175], [-4.721, -0.54, 16.365], [-4.779, -9.312, 15.694], [-8.595, -7.143, 15.865], [-7.481, -0.136, 16.666], [-7.375, -9.273, 16.844], [-3.448, -7.072, 16.771], [-7.003, -4.99, 16.67], [-3.096, -2.768, 17.048], [-5.774, -2.95, 17.806], [-2.01, -0.545, 17.718], [-10.038, -9.31, 17.529], [-5.96, -7.285, 17.56], [-2.038, -5.042, 17.608], [-4.728, -5.191, 18.444], [-8.675, -2.966, 18.683], [-4.38, -0.985, 18.899], [-4.665, -9.508, 18.42], [-8.547, -7.473, 18.492], [-3.319, -7.25, 19.332], [-7.235, -5.175, 19.262], [-3.29, -3.089, 19.647], [-7.169, -0.666, 19.183], [-7.304, -9.646, 19.422], [-6.015, -2.885, 20.33], [-1.744, -0.766, 20.064], [-9.881, -9.542, 20.166], [-5.803, -7.413, 20.016], [-1.708, -5.207, 20.021], [-4.97, -5.156, 21.101], [-8.53, -2.913, 21.085], [-5.031, -0.702, 21.241], [-4.661, -9.634, 20.893], [-8.717, -7.394, 20.987], [-3.804, -7.459, 21.86], [-7.572, -5.132, 21.898], [-3.978, -2.945, 22.134], [-7.586, -0.679, 21.843], [-7.817, -9.619, 21.966], [-10.2, -9.599, 22.887], [-6.272, -7.445, 22.621], [-2.363, -5.121, 22.52], [-6.307, -2.952, 23.038], [-2.374, -0.768, 22.558], [-4.885, -5.257, 23.613], [-9.026, -2.985, 23.529], [-4.816, -0.794, 23.769], [-5.045, -9.734, 23.338], [-8.844, -7.241, 23.445]]}, "structure_relaxed_in_r2scan": {"lattice_angstrom": [[-7.861, 0.0, 0.0], [-3.93, -11.122, 0.0], [-1.56, 1.526, 42.053]], "species": ["Ga", "Ga", "Ga", "Ga", "Ga", "Ni", "Ni", "Ni", "Ni", "Ni", "Zr", "Zr", "Zr", "Zr", "Zr", "Ni", "Ni", "Ni", "Ni", "P", "Ga", "Ga", "Ga", "Ga", "P", "P", "P", "Ni", "Zr", "As", "As", "As", "Ga", "Ga", "Ga", "As", "Ga", "P", "P", "P", "P", "Ga", "Ga", "Ga", "Ga", "Ga", "Ga", "Ga", "Ga", "As", "As", "As", "As", "Ga", "P", "Ga", "P", "Ga", "P", "Ga", "P", "As", "Ga", "As", "Ga", "As", "Ga", "As", "Ga", "Ga", "P", "Ga", "P", "Ga", "P", "Ga", "P", "As", "Ga", "As", "Ga", "As", "Ga", "As", "Ga", "Ga", "P", "Ga", "P", "Ga", "P", "Ga", "P", "As", "Ga", "As", "Ga", "As", "Ga", "As", "Ga", "Ga", "P", "Ga", "P", "Ga", "P", "Ga", "P", "As", "As", "As", "As", "Ga", "Ga", "Ga", "Ga", "Ga", "Ga", "P", "P", "Ga", "Ga", "P", "P", "Ga", "Ni", "As", "As", "Ga", "Zr", "Zr", "Zr", "Zr", "Zr", "As", "P", "Ni", "Ni", "Ni", "Ga", "Ga", "Ga", "Ga", "Ga", "Ni", "Ni", "Ni", "Ni", "Ni", "Zr", "Zr", "Zr", "Zr", "Zr", "Ni", "Ni", "Ni", "Ni", "Ni", "Ga", "Ga", "Ga", "Ga", "Ga", "Ni", "Ni", "Ni", "Ni", "Ni", "Zr", "Zr", "Zr", "Zr", "Zr", "Ni", "Ni", "Ni", "Ni", "Ni", "Ga", "Ga", "Ga", "Ga", "Ga", "Ni", "Ni", "Ni", "Ni", "Ni", "Zr", "Zr", "Zr", "Zr", "Zr", "Ni", "Ni", "Ni", "Ni", "Ni"], "cartesian_positions_angstrom": [[-9.888, -8.843, -17.896], [-6.138, -2.182, -17.734], [-2.009, -4.541, -17.566], [-2.04, -0.127, -17.704], [-6.119, -6.712, -17.715], [-8.577, -6.708, -16.984], [-5.326, -9.013, -16.944], [-8.467, -2.024, -16.983], [-4.329, -0.769, -16.638], [-4.326, -5.418, -16.554], [-7.8, -9.306, -16.082], [-11.06, -10.891, -16.151], [-7.331, -4.429, -15.938], [-3.287, -7.638, -15.753], [-3.357, -2.914, -15.56], [-6.013, -2.09, -15.325], [-2.135, -5.284, -15.253], [-6.126, -7.039, -15.328], [-2.109, -0.083, -15.287], [-5.463, -9.098, -14.728], [-8.448, -6.955, -14.601], [-8.385, -1.732, -14.553], [-4.398, -0.432, -14.251], [-4.375, -5.568, -14.12], [-9.616, -9.334, -14.103], [-5.716, -3.686, -13.822], [-9.201, -3.865, -13.775], [-7.365, -5.21, -13.47], [-3.965, -10.153, -13.045], [-3.94, -6.886, -11.964], [-3.948, -1.267, -11.894], [-7.706, -6.905, -11.892], [-5.859, -8.488, -11.83], [-9.734, -8.213, -11.771], [-2.035, -2.842, -11.751], [-7.928, -1.382, -11.743], [-5.886, -2.728, -11.683], [-9.833, -9.686, -9.866], [-2.002, -4.205, -9.821], [-5.902, -9.683, -9.751], [-5.887, -4.175, -9.816], [-3.918, 0.102, -9.874], [-3.953, -5.565, -9.862], [-7.857, -5.499, -9.863], [-7.887, 0.095, -9.77], [-1.977, -2.829, -7.875], [-9.828, -8.37, -7.863], [-5.876, -2.84, -7.855], [-5.915, -8.369, -7.801], [-3.934, -1.372, -7.907], [-7.87, -6.928, -7.872], [-3.942, -6.953, -7.863], [-7.85, -1.404, -7.86], [-7.867, -5.503, -5.897], [-9.824, -9.732, -5.906], [-3.926, -5.508, -5.899], [-5.9, -9.741, -5.873], [-7.863, -11.084, -5.909], [-5.893, -4.171, -5.89], [-3.929, -11.076, -5.897], [-1.968, -4.158, -5.898], [-7.861, -6.951, -3.931], [-9.826, -8.391, -3.931], [-3.93, -6.951, -3.931], [-5.896, -8.391, -3.931], [-3.93, -1.39, -3.931], [-5.896, -2.83, -3.931], [-7.861, -1.39, -3.931], [-1.965, -2.83, -3.931], [-7.861, -5.512, -1.965], [-9.826, -9.732, -1.965], [-3.93, -5.512, -1.965], [-5.896, -9.732, -1.965], [-7.861, -11.073, -1.965], [-5.896, -4.171, -1.965], [-3.93, -11.073, -1.965], [-1.965, -4.171, -1.965], [-7.861, -6.951, 0.0], [-9.826, -8.391, 0.0], [-3.93, -6.951, 0.0], [-5.896, -8.391, 0.0], [-3.93, -1.39, 0.0], [-5.896, -2.83, 0.0], [-7.861, -1.39, 0.0], [-1.965, -2.83, 0.0], [-7.861, -5.512, 1.965], [-9.826, -9.732, 1.965], [-3.93, -5.512, 1.965], [-5.896, -9.732, 1.965], [-7.861, -11.073, 1.965], [-5.896, -4.171, 1.965], [-3.93, -11.073, 1.965], [-1.965, -4.171, 1.965], [-7.861, -6.951, 3.931], [-9.826, -8.391, 3.931], [-3.93, -6.951, 3.931], [-5.896, -8.391, 3.931], [-3.93, -1.39, 3.931], [-5.896, -2.83, 3.931], [-7.861, -1.39, 3.931], [-1.965, -2.83, 3.931], [-7.846, -5.523, 5.888], [-9.822, -9.72, 5.885], [-3.955, -5.53, 5.909], [-5.879, -9.717, 5.938], [-7.856, -11.06, 5.893], [-5.896, -4.156, 5.934], [-3.919, -11.048, 5.874], [-1.978, -4.215, 5.86], [-7.853, -7.009, 7.815], [-7.883, -1.416, 7.791], [-3.937, -1.402, 7.85], [-3.897, -6.91, 7.924], [-1.972, -2.83, 7.758], [-9.847, -8.434, 7.891], [-5.849, -8.382, 7.948], [-5.914, -2.875, 7.978], [-7.807, -5.529, 9.722], [-3.876, 0.058, 9.783], [-10.015, -9.959, 9.713], [-1.851, -4.089, 9.78], [-0.234, -0.328, 9.933], [-3.906, -5.48, 9.937], [-5.914, -4.123, 10.03], [-5.882, -9.521, 10.105], [-8.77, -2.451, 11.254], [-3.844, -9.45, 11.164], [-8.22, -7.216, 11.449], [-3.863, -1.466, 11.716], [-3.038, -7.209, 11.645], [-9.01, -9.746, 12.166], [-5.834, -8.066, 12.527], [-2.63, -4.491, 12.584], [-5.962, -2.892, 12.615], [-1.686, -0.2, 12.799], [-5.304, -5.462, 13.074], [-3.597, -9.609, 13.302], [-9.152, -6.45, 13.371], [-8.517, -2.641, 13.546], [-4.612, -0.696, 13.814], [-7.065, -0.72, 14.314], [-7.508, -4.806, 14.292], [-7.375, -9.597, 14.444], [-3.325, -7.096, 14.386], [-3.203, -2.551, 14.604], [-9.845, -9.586, 14.877], [-6.038, -6.925, 15.065], [-1.981, -4.793, 15.144], [-5.947, -2.641, 15.303], [-2.209, -0.516, 15.337], [-4.584, -4.788, 15.799], [-8.486, -2.631, 16.162], [-4.744, -0.476, 16.381], [-4.762, -9.258, 15.683], [-8.584, -7.14, 15.923], [-7.494, -0.128, 16.633], [-7.236, -9.274, 16.863], [-3.464, -7.02, 16.764], [-7.026, -4.874, 16.676], [-3.148, -2.645, 17.096], [-5.775, -2.928, 17.812], [-2.001, -0.471, 17.687], [-10.082, -9.274, 17.504], [-5.936, -7.227, 17.55], [-2.076, -5.005, 17.608], [-4.689, -5.191, 18.442], [-8.656, -2.997, 18.657], [-4.43, -0.954, 18.924], [-4.681, -9.474, 18.407], [-8.521, -7.535, 18.507], [-3.299, -7.264, 19.323], [-7.23, -5.192, 19.249], [-3.3, -3.071, 19.668], [-7.174, -0.642, 19.164], [-7.28, -9.663, 19.44], [-6.047, -2.886, 20.324], [-1.775, -0.814, 20.002], [-9.831, -9.558, 20.109], [-5.797, -7.382, 20.014], [-1.72, -5.208, 20.001], [-4.971, -5.171, 21.075], [-8.535, -2.95, 21.059], [-5.098, -0.708, 21.263], [-4.642, -9.633, 20.867], [-8.709, -7.392, 20.988], [-3.752, -7.46, 21.841], [-7.554, -5.161, 21.868], [-4.022, -2.977, 22.128], [-7.66, -0.728, 21.848], [-7.836, -9.585, 21.963], [-10.232, -9.644, 22.869], [-6.251, -7.452, 22.643], [-2.354, -5.106, 22.502], [-6.339, -2.934, 23.056], [-2.416, -0.792, 22.484], [-4.872, -5.248, 23.574], [-9.019, -2.909, 23.498], [-4.775, -0.814, 23.798], [-5.062, -9.798, 23.278], [-8.889, -7.233, 23.434]]}}, {"contact_face": "(110)", "contact_strains_percent": [5.9, 5.9], "area_angstrom2": 87.4, "formula": "As28Ga73Ni41P28Zr21", "electron_barrier_eV": 0.96, "hole_barrier_eV": 0.84, "interface_energy_J_per_m2": 0.76, "k_mesh": [4, 2, 1], "largest_force_eV_per_angstrom": 0.061, "relaxation_settled": true, "thickest_mixed_layer_angstrom": 1.2, "contact_atoms": 83, "contact_atoms_over_3.6_angstrom_from_the_semiconductors": 48, "structure_from_the_learned_potential": {"lattice_angstrom": [[7.861, 0.0, 0.0], [0.0, 11.122, 0.0], [-1.195, 3.052, 40.324]], "species": ["Ga", "Ga", "Ni", "Zr", "Ni", "Zr", "Ni", "Zr", "Ga", "Ni", "Ni", "Ni", "Ni", "Ga", "Ga", "Ni", "P", "Ga", "P", "Ni", "Zr", "Zr", "P", "Zr", "P", "Ni", "Ni", "Ga", "As", "Ga", "Ga", "As", "As", "Ga", "Ga", "As", "P", "Ga", "P", "P", "P", "Ga", "Ga", "Ga", "Ga", "Ga", "Ga", "Ga", "As", "As", "As", "As", "Ga", "P", "Ga", "P", "Ga", "P", "Ga", "P", "As", "Ga", "As", "Ga", "As", "Ga", "As", "Ga", "Ga", "P", "Ga", "P", "Ga", "P", "Ga", "P", "As", "Ga", "As", "Ga", "As", "Ga", "As", "Ga", "Ga", "P", "Ga", "P", "Ga", "P", "Ga", "P", "As", "Ga", "As", "Ga", "As", "Ga", "As", "Ga", "Ga", "P", "Ga", "P", "Ga", "P", "Ga", "P", "As", "As", "As", "As", "Ga", "Ga", "Ga", "Ga", "Ga", "Ga", "P", "Ga", "P", "Ga", "P", "P", "Ga", "Ga", "Ga", "As", "As", "As", "As", "Zr", "Ni", "Zr", "Ni", "Ni", "Ni", "Zr", "Ni", "Ni", "Ga", "Ga", "Ga", "Ni", "Ni", "Ni", "Ni", "Ga", "Ga", "Ga", "Ni", "Zr", "Ni", "Zr", "Zr", "Ni", "Ni", "Ni", "Ni", "Ni", "Ni", "Zr", "Zr", "Zr", "Ga", "Ga", "Ga", "Ni", "Ni", "Ni", "Ni", "Ni", "Ni", "Zr", "Zr", "Zr", "Ga", "Ga", "Ga", "Ni", "Ni", "Ni", "Ni", "Ni", "Ni", "Zr", "Zr", "Zr", "Ga", "Ga", "Ga"], "cartesian_positions_angstrom": [[-0.034, 8.435, -16.947], [5.392, 1.038, -16.942], [0.465, 5.441, -16.735], [2.587, 9.771, -16.479], [5.42, 9.514, -16.795], [5.527, 6.638, -16.559], [5.408, 3.989, -16.774], [0.145, 2.78, -16.568], [3.006, 4.693, -16.66], [2.909, 1.346, -16.439], [7.778, 11.078, -16.682], [2.74, 6.937, -15.814], [7.855, 6.968, -14.967], [4.389, 8.568, -14.763], [6.853, 4.725, -14.797], [4.708, 11.028, -14.918], [2.128, 2.755, -14.914], [1.323, 0.451, -14.615], [6.76, 0.919, -14.77], [4.493, 5.534, -14.382], [4.769, 2.766, -14.523], [7.212, 9.457, -14.405], [1.77, 7.794, -14.027], [1.77, 5.094, -13.922], [5.997, 7.074, -13.726], [7.876, 2.636, -13.717], [2.6, 9.801, -13.698], [3.552, 0.744, -13.012], [3.948, 4.44, -12.237], [5.976, 2.65, -11.969], [2.114, 2.597, -11.911], [0.123, 4.27, -11.918], [7.784, 9.822, -11.762], [5.922, 8.272, -11.634], [1.824, 8.335, -11.633], [3.885, 9.67, -11.648], [5.868, 1.48, -9.862], [3.973, 5.549, -9.98], [1.988, 6.867, -9.823], [5.931, 6.864, -9.775], [1.962, 1.46, -9.79], [7.831, 11.268, -9.819], [0.04, 5.531, -9.776], [3.909, 11.232, -9.754], [1.981, 8.29, -7.872], [5.919, 8.286, -7.841], [5.873, 2.744, -7.853], [1.967, 2.731, -7.812], [3.919, 4.176, -7.936], [0.013, 9.745, -7.9], [3.952, 9.723, -7.849], [7.855, 4.137, -7.815], [7.863, 0.034, -5.9], [5.894, 6.947, -5.891], [7.861, 5.62, -5.878], [5.896, 1.385, -5.906], [3.939, 0.039, -5.881], [1.965, 6.956, -5.907], [3.928, 5.602, -5.921], [1.972, 1.373, -5.881], [7.861, 9.732, -3.931], [5.896, 8.293, -3.931], [7.861, 4.171, -3.931], [5.896, 2.732, -3.931], [3.93, 9.732, -3.931], [1.965, 8.293, -3.931], [3.93, 4.171, -3.931], [1.965, 2.732, -3.931], [7.861, 0.049, -1.965], [5.896, 6.951, -1.965], [7.861, 5.61, -1.965], [5.896, 1.39, -1.965], [3.93, 0.049, -1.965], [1.965, 6.951, -1.965], [3.93, 5.61, -1.965], [1.965, 1.39, -1.965], [7.861, 9.732, 0.0], [5.896, 8.293, 0.0], [7.861, 4.171, 0.0], [5.896, 2.732, 0.0], [3.93, 9.732, 0.0], [1.965, 8.293, 0.0], [3.93, 4.171, 0.0], [1.965, 2.732, 0.0], [7.861, 0.049, 1.965], [5.896, 6.951, 1.965], [7.861, 5.61, 1.965], [5.896, 1.39, 1.965], [3.93, 0.049, 1.965], [1.965, 6.951, 1.965], [3.93, 5.61, 1.965], [1.965, 1.39, 1.965], [7.861, 9.732, 3.931], [5.896, 8.293, 3.931], [7.861, 4.171, 3.931], [5.896, 2.732, 3.931], [3.93, 9.732, 3.931], [1.965, 8.293, 3.931], [3.93, 4.171, 3.931], [1.965, 2.732, 3.931], [7.869, 0.026, 5.916], [5.892, 6.946, 5.885], [7.844, 5.583, 5.91], [5.9, 1.368, 5.89], [3.939, 0.041, 5.898], [1.946, 6.941, 5.874], [3.921, 5.623, 5.882], [1.972, 1.383, 5.897], [7.806, 4.082, 7.858], [3.947, 4.199, 7.858], [3.948, 9.736, 7.89], [0.008, 9.704, 7.913], [1.98, 2.772, 7.826], [2.008, 8.302, 7.806], [5.901, 8.296, 7.824], [5.801, 2.673, 7.867], [0.033, 5.614, 9.695], [7.674, 11.322, 9.711], [2.098, 6.789, 9.633], [3.945, 11.192, 9.846], [1.906, 1.351, 9.734], [4.106, 5.502, 9.914], [5.997, 7.021, 9.813], [5.78, 1.554, 9.928], [1.812, 7.769, 11.675], [6.896, 8.202, 11.711], [1.85, 2.151, 11.908], [4.398, 4.117, 12.007], [3.794, 9.924, 12.08], [0.202, 5.146, 12.121], [7.26, 11.033, 12.128], [5.736, 1.982, 13.064], [5.795, 9.605, 13.352], [2.751, 5.614, 13.47], [6.156, 4.755, 13.557], [3.418, 8.118, 13.521], [0.068, 6.963, 13.54], [0.944, 9.463, 13.551], [3.095, 2.857, 13.716], [0.665, 1.146, 13.724], [3.065, 0.411, 13.803], [5.585, 7.209, 13.931], [0.56, 3.562, 13.952], [4.654, 1.218, 15.4], [6.821, 2.632, 15.403], [7.142, 8.532, 15.458], [4.101, 6.48, 15.619], [4.552, 3.894, 15.469], [6.98, 11.203, 15.394], [1.743, 7.51, 15.519], [2.083, 4.624, 15.661], [4.35, 9.424, 15.628], [1.675, 10.516, 15.703], [7.187, 5.645, 15.801], [1.878, 2.001, 15.89], [5.657, 10.885, 17.44], [0.384, 7.249, 17.613], [3.098, 3.425, 17.698], [-0.047, 1.277, 17.538], [2.592, 8.716, 17.504], [5.181, 5.053, 17.592], [0.269, 9.738, 17.754], [2.769, 5.973, 17.869], [5.507, 2.317, 17.76], [3.17, 11.216, 17.556], [5.726, 7.5, 17.479], [0.498, 3.776, 17.609], [2.175, 10.27, 19.71], [4.717, 6.624, 19.719], [7.318, 2.941, 19.681], [4.32, 0.673, 19.581], [6.937, 8.329, 19.708], [1.654, 4.345, 19.797], [4.472, 9.273, 19.366], [7.134, 5.705, 19.515], [1.797, 1.828, 19.518], [6.829, 11.461, 19.639], [1.607, 7.852, 19.727], [4.197, 4.145, 19.731], [5.563, 10.394, 21.486], [0.297, 7.016, 21.719], [2.653, 2.936, 21.853], [0.132, 1.372, 21.607], [3.169, 8.624, 21.611], [5.63, 4.962, 21.592], [0.485, 9.71, 21.69], [2.838, 5.86, 21.601], [5.44, 2.182, 21.409], [3.064, 11.385, 21.7], [5.665, 7.753, 21.71], [0.273, 3.953, 21.848]]}, "structure_relaxed_in_r2scan": {"lattice_angstrom": [[7.861, 0.0, 0.0], [0.0, 11.122, 0.0], [-1.217, 3.051, 40.335]], "species": ["Ga", "Ga", "Ni", "Zr", "Ni", "Zr", "Ni", "Zr", "Ga", "Ni", "Ni", "Ni", "Ni", "Ga", "Ga", "Ni", "P", "Ga", "P", "Ni", "Zr", "Zr", "P", "Zr", "P", "Ni", "Ni", "Ga", "As", "Ga", "Ga", "As", "As", "Ga", "Ga", "As", "P", "Ga", "P", "P", "P", "Ga", "Ga", "Ga", "Ga", "Ga", "Ga", "Ga", "As", "As", "As", "As", "Ga", "P", "Ga", "P", "Ga", "P", "Ga", "P", "As", "Ga", "As", "Ga", "As", "Ga", "As", "Ga", "Ga", "P", "Ga", "P", "Ga", "P", "Ga", "P", "As", "Ga", "As", "Ga", "As", "Ga", "As", "Ga", "Ga", "P", "Ga", "P", "Ga", "P", "Ga", "P", "As", "Ga", "As", "Ga", "As", "Ga", "As", "Ga", "Ga", "P", "Ga", "P", "Ga", "P", "Ga", "P", "As", "As", "As", "As", "Ga", "Ga", "Ga", "Ga", "Ga", "Ga", "P", "Ga", "P", "Ga", "P", "P", "Ga", "Ga", "Ga", "As", "As", "As", "As", "Zr", "Ni", "Zr", "Ni", "Ni", "Ni", "Zr", "Ni", "Ni", "Ga", "Ga", "Ga", "Ni", "Ni", "Ni", "Ni", "Ga", "Ga", "Ga", "Ni", "Zr", "Ni", "Zr", "Zr", "Ni", "Ni", "Ni", "Ni", "Ni", "Ni", "Zr", "Zr", "Zr", "Ga", "Ga", "Ga", "Ni", "Ni", "Ni", "Ni", "Ni", "Ni", "Zr", "Zr", "Zr", "Ga", "Ga", "Ga", "Ni", "Ni", "Ni", "Ni", "Ni", "Ni", "Zr", "Zr", "Zr", "Ga", "Ga", "Ga"], "cartesian_positions_angstrom": [[-0.032, 8.438, -16.975], [5.396, 1.072, -16.962], [0.534, 5.478, -16.733], [2.585, 9.855, -16.54], [5.411, 9.531, -16.828], [5.539, 6.628, -16.581], [5.366, 3.97, -16.791], [0.144, 2.821, -16.564], [3.025, 4.769, -16.693], [2.959, 1.45, -16.46], [7.724, 11.079, -16.677], [2.714, 7.01, -15.826], [7.828, 6.97, -14.973], [4.408, 8.583, -14.831], [6.843, 4.734, -14.819], [4.705, 11.033, -14.951], [2.11, 2.774, -14.914], [1.341, 0.499, -14.624], [6.718, 0.923, -14.784], [4.495, 5.55, -14.39], [4.743, 2.785, -14.516], [7.263, 9.489, -14.451], [1.74, 7.78, -13.984], [1.762, 5.115, -13.961], [5.981, 7.11, -13.766], [7.837, 2.617, -13.759], [2.615, 9.796, -13.854], [3.609, 0.679, -12.991], [3.97, 4.461, -12.218], [5.963, 2.651, -11.964], [2.174, 2.611, -11.903], [0.137, 4.223, -11.92], [7.748, 9.799, -11.77], [5.884, 8.254, -11.634], [1.802, 8.313, -11.624], [3.843, 9.657, -11.639], [5.864, 1.478, -9.853], [3.964, 5.551, -9.952], [1.982, 6.867, -9.786], [5.93, 6.848, -9.764], [1.963, 1.436, -9.788], [7.819, 11.255, -9.837], [0.047, 5.513, -9.79], [3.913, 11.218, -9.756], [1.979, 8.285, -7.864], [5.925, 8.273, -7.847], [5.877, 2.735, -7.849], [1.967, 2.724, -7.816], [3.919, 4.166, -7.916], [0.013, 9.744, -7.899], [3.956, 9.715, -7.842], [7.857, 4.132, -7.816], [7.864, 0.035, -5.906], [5.898, 6.946, -5.883], [7.864, 5.616, -5.887], [5.898, 1.382, -5.892], [3.941, 0.038, -5.885], [1.967, 6.954, -5.892], [3.929, 5.603, -5.925], [1.974, 1.372, -5.874], [7.861, 9.732, -3.931], [5.896, 8.293, -3.931], [7.861, 4.171, -3.931], [5.896, 2.732, -3.931], [3.93, 9.732, -3.931], [1.965, 8.293, -3.931], [3.93, 4.171, -3.931], [1.965, 2.732, -3.931], [7.861, 0.049, -1.965], [5.896, 6.951, -1.965], [7.861, 5.61, -1.965], [5.896, 1.39, -1.965], [3.93, 0.049, -1.965], [1.965, 6.951, -1.965], [3.93, 5.61, -1.965], [1.965, 1.39, -1.965], [7.861, 9.732, 0.0], [5.896, 8.293, 0.0], [7.861, 4.171, 0.0], [5.896, 2.732, 0.0], [3.93, 9.732, 0.0], [1.965, 8.293, 0.0], [3.93, 4.171, 0.0], [1.965, 2.732, 0.0], [7.861, 0.049, 1.965], [5.896, 6.951, 1.965], [7.861, 5.61, 1.965], [5.896, 1.39, 1.965], [3.93, 0.049, 1.965], [1.965, 6.951, 1.965], [3.93, 5.61, 1.965], [1.965, 1.39, 1.965], [7.861, 9.732, 3.931], [5.896, 8.293, 3.931], [7.861, 4.171, 3.931], [5.896, 2.732, 3.931], [3.93, 9.732, 3.931], [1.965, 8.293, 3.931], [3.93, 4.171, 3.931], [1.965, 2.732, 3.931], [7.87, 0.031, 5.923], [5.89, 6.951, 5.889], [7.846, 5.593, 5.911], [5.9, 1.371, 5.885], [3.936, 0.049, 5.898], [1.947, 6.952, 5.871], [3.917, 5.63, 5.89], [1.972, 1.392, 5.9], [7.796, 4.085, 7.843], [3.944, 4.209, 7.858], [3.948, 9.742, 7.877], [0.012, 9.709, 7.916], [1.98, 2.78, 7.838], [2.011, 8.298, 7.82], [5.902, 8.298, 7.84], [5.792, 2.674, 7.862], [0.025, 5.618, 9.687], [7.68, 11.326, 9.734], [2.087, 6.789, 9.631], [3.94, 11.198, 9.839], [1.907, 1.36, 9.741], [4.09, 5.502, 9.944], [5.991, 7.023, 9.83], [5.778, 1.563, 9.925], [1.766, 7.773, 11.671], [6.913, 8.196, 11.723], [1.85, 2.139, 11.931], [4.4, 4.099, 12.016], [3.819, 9.962, 12.08], [0.235, 5.108, 12.102], [7.279, 11.03, 12.142], [5.724, 1.957, 13.065], [5.804, 9.608, 13.338], [2.75, 5.618, 13.452], [6.186, 4.746, 13.526], [3.425, 8.166, 13.489], [0.057, 6.913, 13.544], [0.929, 9.435, 13.597], [3.123, 2.857, 13.7], [0.671, 1.12, 13.733], [3.069, 0.402, 13.796], [5.575, 7.187, 13.902], [0.567, 3.546, 13.952], [4.647, 1.179, 15.412], [6.804, 2.64, 15.39], [7.093, 8.475, 15.458], [4.093, 6.478, 15.607], [4.562, 3.884, 15.469], [6.965, 11.184, 15.38], [1.75, 7.454, 15.52], [2.061, 4.643, 15.666], [4.381, 9.41, 15.632], [1.716, 10.568, 15.703], [7.176, 5.634, 15.772], [1.902, 2.028, 15.876], [5.647, 10.901, 17.449], [0.366, 7.242, 17.624], [3.096, 3.441, 17.714], [-0.066, 1.285, 17.51], [2.575, 8.719, 17.48], [5.171, 5.066, 17.591], [0.247, 9.734, 17.724], [2.764, 5.997, 17.881], [5.494, 2.342, 17.781], [3.17, 11.197, 17.55], [5.72, 7.478, 17.489], [0.501, 3.784, 17.613], [2.166, 10.266, 19.703], [4.742, 6.615, 19.72], [7.34, 2.93, 19.669], [4.319, 0.678, 19.561], [6.935, 8.324, 19.695], [1.667, 4.321, 19.785], [4.457, 9.244, 19.38], [7.149, 5.693, 19.543], [1.811, 1.801, 19.492], [6.836, 11.447, 19.626], [1.599, 7.865, 19.735], [4.2, 4.166, 19.744], [5.534, 10.412, 21.477], [0.285, 7.0, 21.722], [2.647, 2.973, 21.849], [0.12, 1.395, 21.586], [3.168, 8.65, 21.605], [5.622, 4.95, 21.604], [0.472, 9.724, 21.68], [2.801, 5.871, 21.598], [5.432, 2.188, 21.4], [3.049, 11.415, 21.684], [5.653, 7.766, 21.731], [0.245, 3.992, 21.861]]}}], "notes_on_the_results": {"notes": ["in 1 of its 3 cells the two crystals have mixed, so the interface isn't abrupt: the barrier there is that of the mixed layer found, and not of the contact's own crystal and face, and the interface energy includes the heat of that reaction, as far as this thin cell and short search let it go", "the search could add or remove atoms at the chemical potentials given, as if from a reservoir, and the interface energy includes what that gained; had the two crystals been their only source, with pure elements left over or the alloy's proportions shifted, the same cells would give 1.04 J/m², or less if those elements reacted in turn"]}, "run_times": ["structure search with the learned potential PET-MAD, 3 runs (191 to 249 atoms): 877 to 1,508 s each on 16 vCPUs (AMD EPYC).", "r²SCAN relaxation in our DFT code, 2 runs (200 to 249 atoms): 500 s each on 60 vCPUs (AMD EPYC).", "r²SCAN single point in our DFT code (249 atoms): 1,156 s on 60 vCPUs (AMD EPYC).", "r²SCAN single point in our DFT code, 2 runs (191 to 200 atoms): 193 to 207 s each on 60 vCPUs (AMD EPYC).", "r²SCAN relaxation in our DFT code (191 atoms): 318 s on 16 vCPUs (Intel Xeon)."]}